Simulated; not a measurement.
{"material": "amorphous La₀.₇Ca₀.₃O₁.₃₅ on GaN", "family": "amorphous insulators on GaN and silicon carbide", "design": {"channel": "GaN", "host": "La", "guest": "Ca", "share": 0.3, "nitrogen": 0}, "what": "one cell of amorphous La₀.₇Ca₀.₃O₁.₃₅", "formula": "Ca12La28O54", "method": "Quenched from the melt with the learned potential PET-MAD, which also gave the vibrations, and relaxed with its cell in r²SCAN (our DFT code). The gap with vibrations is from one snapshot, so its difference from the gap at rest is noisy. A gap is at Γ. It passes over one filled level for every 20 anions, and up to as many empty ones that are spread over fewer than ten atoms. The optical permittivity is from r²SCAN in VASP.", "check_against_measurements": {"summary": "Barriers for holes were compared with 18 photoemission values from three groups, mostly of simple oxides on GaN. A change of insulator within one group's values was 0.63 eV off, against 1.03 eV for predicting no change, but among the metal oxides alone it was hardly better than predicting no change. Barriers for electrons failed the same check (1.6 eV off, no better than no change), and oxynitrides, the interface's own dipole and the other properties are unchecked.", "properties": {"barrier for holes": {"bar": "missed, with an error in a change of 0.63 eV, where 0.5 was allowed and predicting no change gives 1.03", "least_change_taken_as_resolved": "0.65 eV"}}, "failed": {"barrier for electrons": "an error in a change of 1.63 eV, against a bar of 0.50 and 1.60 for predicting no change"}}, "known_limit": "Against 12 measured cases on GaN and SiC, ten of this method's conduction edges were within about 0.8 eV, as often high as low. MgO's was about 3 eV too low, and that of an oxide of Al and Ti 1.5 eV too high. So a change in the barrier for electrons between insulators was no better than predicting none.", "caveats": ["By our own rule, a cell is partly crystallised if its cations' strongest Bragg peak is over half a perfect crystal's. Glassy ones have 0.15 to 0.4 of it, and some lie between.", "The hybrid's gaps of these glasses can miss those of real films by about 2 eV either way. Silica's is 9.9 eV against a measured 8.9 (Afanas'ev and Stesmans, 2000), and MgO's barriers on GaN are 2.3 eV for holes and 0.1 for electrons, against a measured 1.2 and 2.8 (Supardan and colleagues, 2019)."], "quench_ps": 15.0, "partly_crystallised": false, "density_g_cm3": 5.226, "optical_permittivity_zz": 3.899, "gap_ev": {"r2scan": 3.482, "hse06": 4.46, "dielectric_dependent_pbe0": 5.249, "dielectric_dependent_pbe0_with_vibrations": 4.941}, "cations": {"Ca": {"anions_around": 5.083, "median_bond_angstrom": 2.33}, "La": {"anions_around": 6.036, "median_bond_angstrom": 2.453}}, "largest_force_left_ev_angstrom": 0.037, "structure_from_learned_potential": {"lattice_angstrom": [[11.832, 0.0, 0.0], [0.0, 11.832, 0.0], [0.0, 0.0, 11.832]], "sites_fractional": [["Ca", 0.174, 0.6544, 0.5313], ["La", 0.2271, 0.3668, 0.3203], ["La", 0.4883, 0.1976, 0.1023], ["Ca", 0.234, 0.1682, 0.0198], ["La", 0.0016, 0.9222, 0.0495], ["Ca", 0.9589, 0.6505, 0.8471], ["La", 0.2412, 0.6766, 0.2384], ["La", 0.9744, 0.5504, 0.3058], ["O", 0.5845, 0.2091, 0.2807], ["Ca", 0.3485, 0.3357, 0.6687], ["O", 0.3538, 0.5225, 0.2893], ["O", 0.6945, 0.0388, 0.7594], ["La", 0.4576, 0.5148, 0.4536], ["La", 0.2399, 0.981, 0.2533], ["O", 0.3074, 0.2866, 0.148], ["O", 0.6613, 0.1942, 0.9898], ["O", 0.1467, 0.2939, 0.6671], ["La", 0.4145, 0.704, 0.6904], ["O", 0.8546, 0.2816, 0.6737], ["La", 0.1659, 0.4683, 0.7839], ["La", 0.795, 0.1132, 0.5828], ["O", 0.5921, 0.7019, 0.063], ["Ca", 0.6248, 0.5069, 0.6518], ["O", 0.5868, 0.6567, 0.7889], ["O", 0.0969, 0.7338, 0.3751], ["La", 0.2212, 0.7322, 0.9328], ["La", 0.9847, 0.9162, 0.734], ["O", 0.1689, 0.8241, 0.1151], ["La", 0.6846, 0.841, 0.6545], ["La", 0.7333, 0.7916, 0.1666], ["O", 0.9851, 0.091, 0.6353], ["Ca", 0.7198, 0.6569, 0.4104], ["O", 0.8647, 0.7108, 0.2934], ["La", 0.0036, 0.2091, 0.8155], ["O", 0.1242, 0.4924, 0.1861], ["O", 0.0781, 0.0194, 0.3808], ["La", 0.9524, 0.8672, 0.3883], ["La", 0.7166, 0.361, 0.3562], ["O", 0.0523, 0.8149, 0.8874], ["La", 0.4686, 0.8597, 0.4345], ["O", 0.6209, 0.9664, 0.1102], ["O", 0.6447, 0.8358, 0.3405], ["O", 0.5995, 0.3608, 0.5122], ["O", 0.3551, 0.6963, 0.4903], ["O", 0.876, 0.9734, 0.2316], ["O", 0.1113, 0.4977, 0.4468], ["O", 0.1082, 0.5626, 0.9409], ["O", 0.6034, 0.6767, 0.5519], ["O", 0.1273, 0.3123, 0.9422], ["O", 0.1018, 0.0824, 0.1319], ["La", 0.987, 0.379, 0.5513], ["Ca", 0.5023, 0.5653, 0.1705], ["O", 0.4778, 0.8831, 0.6372], ["O", 0.4409, 0.1733, 0.6618], ["La", 0.4938, 0.517, 0.9009], ["O", 0.8294, 0.7726, 0.7636], ["O", 0.5438, 0.4129, 0.0628], ["O", 0.8449, 0.4904, 0.4451], ["La", 0.738, 0.3711, 0.0417], ["La", 0.9772, 0.1609, 0.2707], ["O", 0.1883, 0.9942, 0.7023], ["O", 0.9451, 0.0357, 0.8904], ["O", 0.818, 0.1784, 0.3915], ["Ca", 0.8259, 0.4254, 0.7942], ["O", 0.3784, 0.8231, 0.2521], ["O", 0.0786, 0.2562, 0.4069], ["O", 0.8492, 0.9061, 0.5553], ["O", 0.3618, 0.0395, 0.1181], ["O", 0.3407, 0.4153, 0.8628], ["O", 0.8297, 0.5464, 0.9507], ["O", 0.8839, 0.3109, 0.9281], ["O", 0.9817, 0.504, 0.7141], ["O", 0.4247, 0.1399, 0.9062], ["Ca", 0.0004, 0.4303, 0.0349], ["La", 0.5843, 0.2053, 0.8055], ["O", 0.2182, 0.6579, 0.7271], ["O", 0.6354, 0.3994, 0.8163], ["O", 0.6205, 0.0385, 0.4808], ["La", 0.4567, 0.8662, 0.0678], ["O", 0.3493, 0.3365, 0.4721], ["La", 0.1581, 0.1138, 0.5426], ["Ca", 0.2585, 0.4424, 0.0446], ["La", 0.4804, 0.1825, 0.4665], ["Ca", 0.7211, 0.7016, 0.912], ["O", 0.8208, 0.8462, 0.0074], ["O", 0.872, 0.3807, 0.1962], ["O", 0.3413, 0.0346, 0.4235], ["O", 0.614, 0.5319, 0.32], ["Ca", 0.7487, 0.0204, 0.951], ["O", 0.4369, 0.5057, 0.6583], ["O", 0.382, 0.8391, 0.8778], ["La", 0.3723, 0.0032, 0.76], ["La", 0.6898, 0.0384, 0.2978], ["O", 0.3448, 0.6204, 0.0548]]}, "structure_after_r2scan": {"lattice_angstrom": [[12.074, -0.078, 0.049], [-0.078, 11.595, -0.25], [0.049, -0.25, 11.885]], "sites_fractional": [["Ca", 0.1745, 0.6597, 0.5354], ["La", 0.2281, 0.3672, 0.3224], ["La", 0.4901, 0.2005, 0.1002], ["Ca", 0.2344, 0.1649, 0.0211], ["La", 0.0001, 0.9243, 0.0508], ["Ca", 0.9572, 0.6498, 0.8587], ["La", 0.2406, 0.6779, 0.2422], ["La", 0.9764, 0.5476, 0.3114], ["O", 0.5853, 0.2058, 0.2804], ["Ca", 0.3501, 0.3428, 0.6696], ["O", 0.3542, 0.5249, 0.2897], ["O", 0.6982, 0.0346, 0.7588], ["La", 0.461, 0.5185, 0.4519], ["La", 0.2426, 0.9851, 0.2512], ["O", 0.3095, 0.2881, 0.1469], ["O", 0.6635, 0.1972, 0.9888], ["O", 0.144, 0.2926, 0.665], ["La", 0.4114, 0.7058, 0.6935], ["O", 0.8545, 0.2765, 0.6715], ["La", 0.1619, 0.467, 0.7881], ["La", 0.7948, 0.1049, 0.5809], ["O", 0.5918, 0.6911, 0.0543], ["Ca", 0.6259, 0.5094, 0.6495], ["O", 0.5895, 0.6696, 0.7827], ["O", 0.0923, 0.7313, 0.3811], ["La", 0.2199, 0.7337, 0.9379], ["La", 0.9833, 0.9089, 0.7348], ["O", 0.1625, 0.8251, 0.1217], ["La", 0.6814, 0.8349, 0.6611], ["La", 0.7359, 0.7815, 0.1598], ["O", 0.9833, 0.0795, 0.6309], ["Ca", 0.7198, 0.6622, 0.4064], ["O", 0.8642, 0.7063, 0.287], ["La", 0.0027, 0.2073, 0.8118], ["O", 0.1271, 0.488, 0.1903], ["O", 0.0796, 0.0172, 0.3765], ["La", 0.9526, 0.8663, 0.3861], ["La", 0.7187, 0.3596, 0.3565], ["O", 0.056, 0.8164, 0.8882], ["La", 0.4688, 0.8621, 0.4372], ["O", 0.6239, 0.9612, 0.1048], ["O", 0.6382, 0.8291, 0.3273], ["O", 0.5992, 0.3643, 0.5079], ["O", 0.3528, 0.6991, 0.4949], ["O", 0.8761, 0.9716, 0.2297], ["O", 0.1104, 0.4988, 0.4514], ["O", 0.1034, 0.5634, 0.9488], ["O", 0.599, 0.6774, 0.5441], ["O", 0.131, 0.3073, 0.9411], ["O", 0.1026, 0.0874, 0.1336], ["La", 0.9859, 0.3796, 0.552], ["Ca", 0.5013, 0.5656, 0.1736], ["O", 0.477, 0.8867, 0.6412], ["O", 0.4412, 0.1785, 0.6644], ["La", 0.499, 0.5256, 0.9029], ["O", 0.8333, 0.7659, 0.7615], ["O", 0.5427, 0.4134, 0.0579], ["O", 0.8467, 0.4908, 0.4485], ["La", 0.7399, 0.3804, 0.0436], ["La", 0.9765, 0.1599, 0.274], ["O", 0.1878, 0.9976, 0.702], ["O", 0.9448, 0.0347, 0.8892], ["O", 0.8171, 0.1764, 0.3936], ["Ca", 0.824, 0.4224, 0.7944], ["O", 0.3767, 0.8271, 0.2545], ["O", 0.0798, 0.2566, 0.4081], ["O", 0.8375, 0.8942, 0.5484], ["O", 0.3634, 0.0369, 0.1131], ["O", 0.3393, 0.4339, 0.8624], ["O", 0.8207, 0.5495, 0.9538], ["O", 0.8856, 0.314, 0.9272], ["O", 0.9808, 0.4996, 0.7227], ["O", 0.4291, 0.1448, 0.9068], ["Ca", 0.0072, 0.4211, 0.0406], ["La", 0.5858, 0.2047, 0.8062], ["O", 0.2187, 0.6551, 0.7298], ["O", 0.6359, 0.4041, 0.8119], ["O", 0.6135, 0.0373, 0.4747], ["La", 0.4596, 0.8599, 0.0688], ["O", 0.3495, 0.3398, 0.4719], ["La", 0.1586, 0.112, 0.5428], ["Ca", 0.2632, 0.443, 0.0452], ["La", 0.4814, 0.186, 0.4675], ["Ca", 0.722, 0.7033, 0.9062], ["O", 0.8234, 0.8446, 0.0048], ["O", 0.8731, 0.3786, 0.1974], ["O", 0.3392, 0.0382, 0.426], ["O", 0.6173, 0.5293, 0.3141], ["Ca", 0.7509, 0.0219, 0.95], ["O", 0.4435, 0.5085, 0.6556], ["O", 0.3789, 0.8395, 0.8785], ["La", 0.3679, 0.0074, 0.7606], ["La", 0.6877, 0.0345, 0.2937], ["O", 0.3453, 0.6291, 0.0607]]}, "run_times": ["r²SCAN and HSE06 on the channel's crystal in our DFT code (4 atoms): 11 s on 16 vCPUs (Intel Xeon).", "melt, quench and vibrations of the glass with PET-MAD, 6 runs (94 atoms): 1,163 to 2,725 s each on 4 vCPUs (AMD EPYC, Intel Xeon).", "r²SCAN relaxation of the glass in our DFT code, 6 runs (94 atoms): 136 to 873 s each on 16 vCPUs (AMD EPYC, Intel Xeon).", "levels of the glass in our DFT code, once with HSE06 and twice with dielectric-dependent PBE0, 6 runs (94 atoms): 455 to 808 s each on 16 vCPUs (AMD EPYC, Intel Xeon).", "melt and quench of the insulator on the channel with PET-MAD, 10 runs (278 atoms): 1,250 to 2,015 s each on 16 vCPUs (AMD EPYC).", "r²SCAN relaxation of the stack in our DFT code, 10 runs (368 atoms): 431 to 1,624 s each on 16 vCPUs (AMD EPYC, Intel Xeon)."]}